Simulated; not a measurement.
{"material": "amorphous SiO₂/largely crystalline HfO₂ with an oxide layer of 75% Y and 25% Nb", "family": "dipole layers between amorphous silica and largely crystalline hafnia", "design": {"dopant": "Nb", "codopant": "Y", "share": 75}, "added_cations_1e14_per_cm2": {"Nb": 1.81, "Y": 5.44}, "method": "Learned potentials made this structure. NEP89 quenched the two films, and PET-MAD relaxed them, and then, with every mass set to 25 u, melted the middle of the stack at 5000 K, held it at 3200 K for 4.5 ps, cooled it to 1400 K in 9 ps and then to 100 K, and relaxed it. r²SCAN at 500 eV (PAW, Γ point, dipole correction) then relaxed it for up to 12 steps, towards 0.12 eV/Å. Atoms tagged 0 stayed where the potentials put them, and those tagged 2 moved as one body. The undoped stacks' and crystalline oxides' values were calculated beforehand in the DFT code, with the same PAW files. A threshold shift is the vacuum step of a blank, which is the same stack with a layer of HfO₂, less this stack's.", "check_against_measurements": "This method missed its check: for six elements, differences between mean shifts were 0.32 V off, where 0.25 was allowed and predicting no change gives 0.44. That supports a large change's direction, and not its size. The other quantities are unchecked. No measured shift was compared for Nb. Measured with Y alone, in other stacks: −0.14 V for 0.1 nm of its oxide, and −0.22 V for 0.7 nm (Zheng et al., IEEE Transactions on Electron Devices, 2022).", "limits": "There is no silicon channel, gate metal or fixed charge, and the layer was put at the interface by hand. The potentials have no explicit long-range electrostatics. PET-MAD's energies favour large dipoles more than r²SCAN's do, so it probably exaggerates differences between layers. The slab's free faces can set its gap. The melt's height is fixed by an assumed volume for each oxide, which the added thickness mostly repeats.", "note": "This is one small glass. Its step scatters from glass to glass by 0.6 to 1.2 V, depending on the layer, so only the mean of many is a prediction. A state's shares are as the DFT code divides it among the atoms, and another division would give other shares.", "zero_of_the_shifts": "The blank only adds HfO₂ to HfO₂, which should shift nothing, yet its vacuum step lies 0.26 ± 0.05 V from that of the stack with no layer, for an unknown cause. So the zero of these shifts is unsure by about that much, and those from the blank were mostly more negative than the measured ones.", "threshold_shift_of_all_cells_V": {"mean": -0.374, "standard_error": 0.071, "cells": 128, "mean_from_the_stack_with_no_layer": -0.109}, "r2SCAN": {"vacuum_step_hafnia_less_silica_eV": -0.725, "slab_gap_eV": 3.585, "highest_filled_state_shares": {"Si": 0.0, "O": 0.95, "Hf": 0.04, "Y": 0.0, "Nb": 0.0}, "lowest_empty_state_shares": {"Si": 0.0, "O": 0.37, "Hf": 0.04, "Y": 0.03, "Nb": 0.56}, "threshold_shift_V": -0.88, "largest_force_left_eV_per_angstrom": 0.46, "dopants": {"Nb": {"effective_coordination_number": 4.27, "oxygen_bond_angstrom": 1.922, "share_of_its_oxygens_on_Si": 0.1, "share_of_its_oxygens_on_Hf": 0.6}, "Y": {"effective_coordination_number": 5.26, "oxygen_bond_angstrom": 2.256, "share_of_its_oxygens_on_Si": 0.42, "share_of_its_oxygens_on_Hf": 0.62}}, "Si_O_Si_bridges": 42, "oxygens_on_one_Si": 12, "O_O_bonds": 0}, "structure_from_the_learned_potentials": {"cell_angstrom": [10.5, 10.5, 29.0], "elements": "Si Si O O Si O O Si O Si Si Si O O O O Si Si O O O O Si O O O O O Si O Si O O O O O Si O Si O Si O O O O O O O O O Si O Si Si Si Si O Si O O O O O Si Si O O O O O O Si O Hf O Hf O O O O O O O O O Hf O Hf Hf O O O O O O Hf Hf O Hf Hf O O O O O O Hf Hf O Hf Hf Hf O O Hf O Hf O O Hf O Hf O O Hf Hf O Hf O O O O O O Hf O O O O Hf O Hf O O O O O Y O Y O Y O Y Nb O Y O Y O Nb O O O O O", "tags": "0110000100011010001011010101101001010110101110000001011100011110110101012221211111212112122112121111211222211121222122222222121122211122112211111111111111111111111111", "positions_angstrom": [[4.136, 7.156, 6.264], [7.412, 8.804, 12.888], [7.989, 2.878, 11.44], [8.192, 3.64, 8.582], [0.783, 10.255, 5.916], [3.46, 0.611, 8.948], [5.888, 6.121, 8.482], [3.898, 6.414, 11.572], [10.328, 5.417, 7.86], [1.398, 2.364, 6.409], [1.23, 7.497, 5.835], [5.478, 6.808, 14.248], [7.855, 7.754, 11.679], [1.045, 3.868, 5.985], [3.311, 2.609, 10.425], [9.166, 0.664, 8.781], [3.33, 0.616, 7.34], [4.938, 7.411, 8.879], [4.916, 6.371, 12.8], [4.761, 0.127, 6.801], [10.366, 3.092, 15.57], [4.22, 6.99, 15.281], [5.347, 4.935, 7.46], [3.39, 0.165, 11.453], [4.253, 4.158, 8.369], [10.156, 2.692, 10.268], [7.31, 9.97, 7.016], [1.321, 6.789, 9.858], [8.794, 6.698, 10.894], [4.71, 5.647, 6.144], [7.561, 3.836, 10.116], [0.608, 2.029, 7.79], [0.932, 1.259, 5.28], [10.146, 6.377, 11.855], [3.703, 7.352, 7.822], [3.878, 4.961, 10.9], [5.804, 9.42, 7.085], [5.952, 3.475, 10.183], [7.687, 5.803, 15.867], [8.168, 1.87, 6.635], [0.009, 1.517, 9.209], [9.794, 10.191, 6.512], [8.179, 4.333, 16.28], [3.532, 9.454, 13.818], [2.408, 6.748, 12.152], [0.265, 6.257, 5.391], [1.03, 7.616, 7.464], [5.348, 8.243, 6.017], [2.071, 10.156, 6.934], [5.714, 8.797, 8.588], [7.937, 3.423, 7.008], [7.971, 5.323, 10.624], [8.584, 0.428, 7.259], [2.782, 1.066, 10.288], [4.34, 3.771, 9.946], [1.044, 7.205, 11.413], [6.418, 3.913, 6.832], [10.377, 4.962, 6.298], [2.784, 7.264, 5.407], [4.429, 7.419, 10.41], [1.732, 0.846, 13.294], [0.706, 8.73, 11.788], [1.192, 0.778, 10.06], [0.256, 6.779, 8.629], [3.328, 0.332, 13.074], [6.449, 8.093, 14.015], [2.973, 2.084, 6.711], [9.386, 7.244, 9.455], [0.846, 8.879, 5.064], [8.972, 6.587, 15.171], [8.918, 4.305, 6.053], [9.618, 2.518, 11.812], [3.577, 0.325, 23.872], [10.197, 7.322, 22.408], [6.063, 2.073, 22.108], [8.704, 5.77, 19.838], [6.061, 5.572, 22.115], [4.754, 7.14, 20.27], [5.255, 0.544, 16.446], [7.563, 1.906, 17.96], [4.471, 5.858, 17.92], [2.279, 0.323, 19.812], [0.812, 9.071, 22.116], [10.142, 5.601, 18.359], [0.81, 5.574, 22.121], [0.963, 7.262, 18.354], [7.631, 9.488, 17.9], [2.284, 2.074, 23.5], [6.107, 0.236, 18.498], [8.826, 3.822, 23.877], [8.786, 2.078, 21.912], [6.435, 5.607, 14.8], [9.994, 0.359, 20.069], [3.539, 2.08, 21.916], [0.588, 9.189, 14.965], [10.197, 3.823, 22.405], [3.35, 2.102, 19.89], [3.685, 3.411, 15.861], [0.737, 3.84, 18.749], [8.703, 1.904, 19.733], [6.062, 9.072, 22.113], [2.258, 9.044, 17.958], [9.649, 3.817, 20.226], [3.538, 9.071, 21.919], [3.575, 3.822, 23.874], [8.784, 5.572, 21.92], [2.283, 5.572, 23.505], [3.44, 9.085, 19.722], [5.029, 8.955, 18.418], [8.736, 9.124, 19.656], [2.283, 9.071, 23.503], [0.118, 9.96, 13.214], [8.826, 0.325, 23.867], [8.824, 7.323, 23.878], [7.532, 9.071, 23.501], [7.036, 5.255, 19.048], [10.2, 0.323, 22.4], [6.384, 3.821, 23.926], [3.534, 5.572, 21.918], [7.534, 2.074, 23.497], [3.574, 7.322, 23.873], [4.95, 0.323, 22.402], [6.387, 0.325, 23.926], [1.134, 3.821, 23.932], [3.482, 5.459, 19.779], [7.532, 5.571, 23.503], [6.703, 10.135, 12.366], [3.108, 5.518, 16.273], [1.137, 0.324, 23.926], [1.134, 7.325, 23.936], [6.384, 7.323, 23.929], [2.01, 3.801, 20.25], [4.76, 0.288, 20.25], [7.447, 0.32, 20.056], [4.946, 3.822, 22.401], [8.786, 9.069, 21.918], [4.587, 3.833, 20.304], [10.04, 7.434, 20.226], [0.812, 2.074, 22.113], [4.947, 7.32, 22.402], [4.772, 1.984, 18.42], [6.056, 6.993, 18.578], [7.527, 7.556, 19.897], [1.872, 4.834, 14.738], [1.717, 6.985, 16.425], [2.402, 0.789, 16.09], [7.553, 1.995, 14.847], [1.756, 2.619, 14.626], [10.36, 3.528, 12.81], [8.873, 8.835, 16.09], [9.554, 1.032, 12.417], [0.898, 0.384, 18.051], [9.453, 0.562, 16.275], [2.661, 8.88, 15.686], [3.922, 1.767, 16.743], [2.137, 5.173, 18.081], [6.489, 1.576, 13.044], [4.317, 1.558, 13.512], [10.283, 5.056, 14.368], [2.28, 7.255, 19.832], [8.666, 2.264, 16.301], [8.748, 9.203, 13.743], [2.222, 2.356, 18.103], [10.062, 2.274, 18.21], [10.112, 8.788, 18.004], [7.228, 6.99, 16.884]]}, "structure_after_r2SCAN": {"cell_angstrom": [10.5, 10.5, 29.0], "elements": "Si Si O O Si O O Si O Si Si Si O O O O Si Si O O O O Si O O O O O Si O Si O O O O O Si O Si O Si O O O O O O O O O Si O Si Si Si Si O Si O O O O O Si Si O O O O O O Si O Hf O Hf O O O O O O O O O Hf O Hf Hf O O O O O O Hf Hf O Hf Hf O O O O O O Hf Hf O Hf Hf Hf O O Hf O Hf O O Hf O Hf O O Hf Hf O Hf O O O O O O Hf O O O O Hf O Hf O O O O O Y O Y O Y O Y Nb O Y O Y O Nb O O O O O", "tags": "0110000100011010001011010101101001010110101110000001011100011110110101012221211111212112122112121111211222211121222122222222121122211122112211111111111111111111111111", "positions_angstrom": [[4.136, 7.156, 6.264], [7.375, 8.769, 12.696], [8.028, 2.93, 11.421], [8.192, 3.64, 8.582], [0.783, 10.255, 5.916], [3.46, 0.611, 8.948], [5.888, 6.121, 8.482], [3.808, 6.421, 11.49], [10.328, 5.417, 7.86], [1.398, 2.364, 6.409], [1.23, 7.497, 5.835], [5.613, 6.624, 13.981], [7.772, 7.786, 11.448], [1.045, 3.868, 5.985], [3.342, 2.602, 10.451], [9.166, 0.664, 8.781], [3.33, 0.616, 7.34], [4.938, 7.411, 8.879], [4.945, 6.237, 12.586], [4.761, 0.127, 6.801], [10.93, 3.056, 15.798], [4.413, 6.72, 15.078], [5.347, 4.935, 7.46], [3.57, 0.177, 11.367], [4.253, 4.158, 8.369], [10.198, 2.742, 10.251], [7.31, 9.97, 7.016], [1.336, 6.772, 9.829], [8.782, 6.728, 10.787], [4.71, 5.647, 6.144], [7.555, 3.866, 10.11], [0.608, 2.029, 7.79], [0.932, 1.259, 5.28], [10.112, 6.429, 11.73], [3.703, 7.352, 7.822], [3.698, 4.999, 10.774], [5.804, 9.42, 7.085], [5.933, 3.535, 10.229], [7.921, 5.58, 15.288], [8.168, 1.87, 6.635], [0.017, 1.527, 9.222], [9.794, 10.191, 6.512], [8.666, 4.188, 15.611], [3.712, 9.13, 13.486], [2.357, 6.793, 12.153], [0.265, 6.257, 5.391], [1.03, 7.616, 7.464], [5.348, 8.243, 6.017], [2.071, 10.156, 6.934], [5.714, 8.797, 8.588], [7.937, 3.423, 7.008], [7.957, 5.358, 10.55], [8.584, 0.428, 7.259], [2.809, 1.071, 10.29], [4.316, 3.792, 9.945], [1.006, 7.243, 11.356], [6.418, 3.913, 6.832], [10.377, 4.962, 6.298], [2.784, 7.264, 5.407], [4.364, 7.461, 10.379], [1.854, 0.599, 13.173], [0.685, 8.789, 11.636], [1.214, 0.804, 10.08], [0.256, 6.779, 8.629], [3.437, 0.077, 12.965], [6.513, 7.95, 13.824], [2.973, 2.084, 6.711], [9.376, 7.287, 9.358], [0.846, 8.879, 5.064], [9.092, 6.466, 14.547], [8.918, 4.305, 6.053], [9.665, 2.567, 11.805], [3.923, -0.166, 23.363], [10.543, 6.831, 21.9], [6.409, 1.582, 21.6], [9.037, 5.272, 19.327], [6.407, 5.081, 21.607], [5.082, 6.68, 19.776], [5.795, 0.126, 15.88], [7.911, 1.579, 17.47], [4.792, 5.333, 17.501], [2.652, -0.204, 19.313], [1.158, 8.58, 21.608], [10.406, 5.133, 17.804], [1.156, 5.082, 21.613], [1.232, 6.787, 17.961], [8.038, 9.189, 17.422], [2.63, 1.582, 22.992], [6.41, -0.224, 18.019], [9.172, 3.33, 23.368], [9.132, 1.587, 21.404], [6.57, 5.359, 14.369], [10.329, -0.154, 19.659], [3.885, 1.589, 21.408], [0.672, 8.788, 14.623], [10.543, 3.332, 21.897], [3.662, 1.647, 19.354], [4.01, 3.055, 15.623], [1.019, 3.312, 18.103], [9.038, 1.406, 19.292], [6.408, 8.581, 21.604], [2.591, 8.421, 17.485], [9.99, 3.33, 19.678], [3.884, 8.58, 21.411], [3.921, 3.331, 23.366], [9.13, 5.08, 21.412], [2.629, 5.08, 22.996], [3.812, 8.554, 19.232], [5.404, 8.485, 17.921], [9.069, 8.67, 19.179], [2.629, 8.58, 22.995], [0.092, 9.963, 13.111], [9.172, -0.166, 23.358], [9.17, 6.831, 23.37], [7.878, 8.58, 22.992], [7.385, 4.751, 18.509], [10.546, -0.168, 21.891], [6.73, 3.33, 23.418], [3.88, 5.08, 21.41], [7.88, 1.582, 22.988], [3.92, 6.83, 23.365], [5.296, -0.168, 21.894], [6.733, -0.167, 23.418], [1.48, 3.33, 23.424], [3.749, 4.945, 19.309], [7.878, 5.08, 22.995], [6.626, 10.094, 12.22], [3.429, 5.066, 15.888], [1.483, -0.168, 23.418], [1.48, 6.833, 23.428], [6.73, 6.832, 23.42], [2.32, 3.322, 19.668], [5.107, -0.199, 19.75], [7.758, -0.129, 19.58], [5.292, 3.331, 21.892], [9.132, 8.578, 21.41], [4.915, 3.327, 19.778], [10.388, 6.938, 19.702], [1.158, 1.583, 21.604], [5.293, 6.829, 21.894], [5.046, 1.417, 17.855], [6.366, 6.466, 18.129], [7.879, 7.076, 19.364], [2.342, 4.454, 14.266], [1.709, 6.394, 15.877], [2.799, 0.17, 15.758], [7.728, 1.928, 14.6], [2.013, 2.377, 14.463], [10.442, 3.449, 12.896], [9.103, 8.506, 15.652], [9.563, 1.039, 12.283], [1.312, -0.127, 17.648], [9.854, 0.46, 15.374], [2.714, 8.331, 15.214], [4.343, 1.217, 16.099], [2.409, 4.786, 17.627], [6.577, 1.529, 12.91], [4.359, 1.281, 13.623], [10.709, 4.969, 14.566], [2.599, 6.76, 19.412], [9.016, 2.036, 15.934], [8.732, 9.164, 13.491], [2.497, 1.868, 17.601], [10.364, 1.626, 17.785], [10.439, 8.375, 17.544], [7.499, 6.656, 16.429]]}, "run_times": ["melt and quench of 2 cells with the learned potential PET-MAD, 64 runs (166 atoms): 2,129 to 5,341 s each on 4 vCPUs (AMD EPYC, Intel Xeon).", "r²SCAN relaxation, 128 runs (166 atoms): 112 to 781 s each on 16 vCPUs (AMD EPYC, Intel Xeon).", "HSE06 single point, 4 runs (166 atoms): 390 to 720 s each on 16 vCPUs (AMD EPYC, Intel Xeon)."]}